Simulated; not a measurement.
{"material": "amorphous Ge₀.₇Si₀.₃O₂ on GaN", "family": "amorphous insulators on GaN and silicon carbide", "design": {"channel": "GaN", "host": "Ge", "guest": "Si", "share": 0.3, "nitrogen": 0}, "what": "one cell of amorphous Ge₀.₇Si₀.₃O₂", "formula": "Ge26O74Si11", "method": "Quenched from the melt with the learned potential PET-MAD, which also gave the vibrations, and relaxed with its cell in r²SCAN (our DFT code). The gap with vibrations is from one snapshot, so its difference from the gap at rest is noisy. A gap is at Γ. It passes over one filled level for every 20 anions, and up to as many empty ones that are spread over fewer than ten atoms. The optical permittivity is from r²SCAN in VASP.", "check_against_measurements": {"summary": "Barriers for holes were compared with 18 photoemission values from three groups, mostly of simple oxides on GaN. A change of insulator within one group's values was 0.63 eV off, against 1.03 eV for predicting no change, but among the metal oxides alone it was hardly better than predicting no change. Barriers for electrons failed the same check (1.6 eV off, no better than no change), and oxynitrides, the interface's own dipole and the other properties are unchecked.", "properties": {"barrier for holes": {"bar": "missed, with an error in a change of 0.63 eV, where 0.5 was allowed and predicting no change gives 1.03", "least_change_taken_as_resolved": "0.65 eV"}}, "failed": {"barrier for electrons": "an error in a change of 1.63 eV, against a bar of 0.50 and 1.60 for predicting no change"}}, "caveats": ["The hybrid's gaps of these glasses can miss those of real films by about 2 eV either way. Silica's is 9.9 eV against a measured 8.9 (Afanas'ev and Stesmans, 2000), and MgO's barriers on GaN are 2.3 eV for holes and 0.1 for electrons, against a measured 1.2 and 2.8 (Supardan and colleagues, 2019)."], "caution": "Some of these results are doubtful; see the notes after them.", "quench_ps": 13.8, "partly_crystallised": false, "density_g_cm3": 3.032, "optical_permittivity_zz": 2.283, "gap_ev": {"r2scan": 4.429, "hse06": 5.652, "dielectric_dependent_pbe0": 8.479, "dielectric_dependent_pbe0_with_vibrations": 8.166}, "cations": {"Ge": {"anions_around": 4.0, "median_bond_angstrom": 1.745}, "Si": {"anions_around": 4.0, "median_bond_angstrom": 1.624}}, "largest_force_left_ev_angstrom": 0.032, "structure_from_learned_potential": {"lattice_angstrom": [[12.22, 0.0, 0.0], [0.0, 12.22, 0.0], [0.0, 0.0, 12.22]], "sites_fractional": [["Ge", 0.6729, 0.9891, 0.4719], ["O", 0.4539, 0.9264, 0.2873], ["O", 0.2138, 0.1458, 0.5737], ["Si", 0.023, 0.1035, 0.3697], ["Si", 0.1135, 0.0009, 0.1731], ["Si", 0.0034, 0.7819, 0.6301], ["Si", 0.686, 0.6385, 0.7591], ["O", 0.9834, 0.4496, 0.7016], ["O", 0.3902, 0.8507, 0.8514], ["O", 0.2394, 0.981, 0.212], ["O", 0.2669, 0.8853, 0.4135], ["O", 0.0701, 0.8988, 0.0997], ["Ge", 0.7582, 0.2333, 0.1093], ["O", 0.9584, 0.5962, 0.3202], ["Ge", 0.0824, 0.0992, 0.6115], ["O", 0.5991, 0.5433, 0.7294], ["O", 0.5624, 0.0452, 0.1199], ["O", 0.6202, 0.1771, 0.7042], ["O", 0.2706, 0.7035, 0.5589], ["O", 0.0201, 0.0509, 0.4921], ["Si", 0.3553, 0.2976, 0.9173], ["O", 0.3491, 0.1095, 0.3856], ["O", 0.1189, 0.5407, 0.4724], ["O", 0.4374, 0.6873, 0.9822], ["O", 0.6557, 0.6932, 0.093], ["O", 0.9519, 0.6854, 0.5543], ["Ge", 0.8594, 0.4527, 0.7729], ["O", 0.9584, 0.4832, 0.1065], ["Ge", 0.1251, 0.2023, 0.9947], ["O", 0.2307, 0.7306, 0.9175], ["Si", 0.6473, 0.0337, 0.0161], ["O", 0.6435, 0.0505, 0.3483], ["O", 0.2639, 0.2132, 0.9635], ["O", 0.8599, 0.0621, 0.7713], ["Ge", 0.5923, 0.0514, 0.7636], ["Ge", 0.581, 0.9739, 0.2431], ["O", 0.7378, 0.2241, 0.2495], ["Ge", 0.3268, 0.9795, 0.325], ["Ge", 0.5537, 0.4898, 0.6059], ["O", 0.5067, 0.3588, 0.6349], ["O", 0.8647, 0.3871, 0.2918], ["O", 0.6432, 0.6927, 0.8718], ["O", 0.8857, 0.4096, 0.9071], ["Ge", 0.2088, 0.4572, 0.7974], ["O", 0.4112, 0.2461, 0.8074], ["O", 0.9637, 0.9261, 0.9161], ["Ge", 0.9796, 0.5819, 0.4633], ["Ge", 0.6152, 0.8381, 0.6088], ["O", 0.8076, 0.5851, 0.7782], ["O", 0.4472, 0.5706, 0.5579], ["O", 0.158, 0.3297, 0.7555], ["Ge", 0.246, 0.1928, 0.4403], ["Ge", 0.8188, 0.976, 0.6665], ["O", 0.1339, 0.175, 0.3539], ["Ge", 0.5379, 0.2849, 0.7525], ["O", 0.2716, 0.3356, 0.4284], ["O", 0.0648, 0.7367, 0.7397], ["Ge", 0.775, 0.4069, 0.538], ["O", 0.4527, 0.3187, 0.0055], ["O", 0.6594, 0.3224, 0.0642], ["O", 0.5622, 0.979, 0.5627], ["O", 0.5682, 0.5043, 0.0055], ["Si", 0.3583, 0.7264, 0.8828], ["Ge", 0.3398, 0.613, 0.6417], ["O", 0.0384, 0.151, 0.8941], ["O", 0.8915, 0.4768, 0.5004], ["O", 0.9197, 0.1808, 0.35], ["O", 0.684, 0.9385, 0.7245], ["O", 0.1099, 0.1161, 0.1064], ["Ge", 0.9709, 0.471, 0.2486], ["Ge", 0.989, 0.0361, 0.8303], ["O", 0.7881, 0.0434, 0.5437], ["O", 0.3079, 0.4204, 0.892], ["O", 0.4828, 0.8, 0.6508], ["O", 0.9968, 0.2016, 0.6677], ["O", 0.6927, 0.728, 0.6634], ["Ge", 0.7244, 0.8183, 0.0983], ["O", 0.6086, 0.3524, 0.8569], ["Ge", 0.2319, 0.8383, 0.5419], ["Ge", 0.5741, 0.6436, 0.9864], ["O", 0.3731, 0.647, 0.777], ["Ge", 0.1042, 0.6863, 0.8684], ["O", 0.7768, 0.3754, 0.6804], ["Ge", 0.1455, 0.4076, 0.4231], ["O", 0.0769, 0.3367, 0.005], ["O", 0.0299, 0.009, 0.2771], ["O", 0.7554, 0.1043, 0.0486], ["O", 0.7681, 0.2888, 0.4585], ["Si", 0.9782, 0.8445, 0.0202], ["O", 0.6798, 0.8716, 0.2238], ["O", 0.901, 0.861, 0.6621], ["Si", 0.9513, 0.3802, 0.02], ["O", 0.455, 0.027, 0.7436], ["O", 0.2813, 0.9191, 0.6482], ["O", 0.6952, 0.8446, 0.4861], ["O", 0.8887, 0.2792, 0.0787], ["O", 0.8665, 0.8198, 0.0885], ["O", 0.2525, 0.5031, 0.6684], ["O", 0.1141, 0.544, 0.8616], ["Ge", 0.0526, 0.3323, 0.659], ["O", 0.0956, 0.4083, 0.288], ["O", 0.5975, 0.0797, 0.9039], ["Ge", 0.4021, 0.8996, 0.7185], ["O", 0.6588, 0.4864, 0.51], ["O", 0.0144, 0.726, 0.9706], ["O", 0.0785, 0.0049, 0.7202], ["Si", 0.5713, 0.3749, 0.983], ["O", 0.0709, 0.328, 0.517], ["O", 0.6782, 0.9065, 0.9952], ["Si", 0.8242, 0.2705, 0.3389], ["O", 0.0907, 0.8444, 0.552]]}, "structure_after_r2scan": {"lattice_angstrom": [[12.184, 0.093, -0.119], [0.093, 12.851, -0.112], [-0.119, -0.112, 11.827]], "sites_fractional": [["Ge", 0.658, 0.0057, 0.505], ["O", 0.4639, 0.9195, 0.2835], ["O", 0.2276, 0.142, 0.5748], ["Si", 0.0283, 0.0932, 0.3658], ["Si", 0.122, 0.0038, 0.167], ["Si", 0.0215, 0.7655, 0.6142], ["Si", 0.6915, 0.6198, 0.7448], ["O", 0.9811, 0.4213, 0.6985], ["O", 0.3223, 0.8543, 0.8256], ["O", 0.2534, 0.9979, 0.1927], ["O", 0.2612, 0.8744, 0.3751], ["O", 0.09, 0.9038, 0.0892], ["Ge", 0.721, 0.261, 0.1067], ["O", 0.9556, 0.5623, 0.3188], ["Ge", 0.1017, 0.0905, 0.6126], ["O", 0.6064, 0.5283, 0.7177], ["O", 0.5608, 0.0358, 0.1226], ["O", 0.5992, 0.2058, 0.7702], ["O", 0.2986, 0.7029, 0.5283], ["O", 0.0282, 0.0483, 0.493], ["Si", 0.3389, 0.3347, 0.9625], ["O", 0.3565, 0.0936, 0.3845], ["O", 0.11, 0.5008, 0.4816], ["O", 0.4552, 0.7347, 0.9568], ["O", 0.6593, 0.7525, 0.0775], ["O", 0.9695, 0.6654, 0.5477], ["Ge", 0.8545, 0.4408, 0.7606], ["O", 0.9547, 0.4558, 0.099], ["Ge", 0.1266, 0.1968, 0.0015], ["O", 0.249, 0.6841, 0.9037], ["Si", 0.6343, 0.0499, 0.0091], ["O", 0.6237, 0.0555, 0.373], ["O", 0.2546, 0.2552, 0.0198], ["O", 0.896, 0.047, 0.7594], ["Ge", 0.5463, 0.0818, 0.7572], ["Ge", 0.5892, 0.9772, 0.2535], ["O", 0.7297, 0.2139, 0.2438], ["Ge", 0.335, 0.9728, 0.312], ["Ge", 0.5405, 0.467, 0.6042], ["O", 0.4752, 0.3649, 0.6693], ["O", 0.8681, 0.3616, 0.2915], ["O", 0.6629, 0.6762, 0.8632], ["O", 0.8607, 0.4077, 0.9015], ["Ge", 0.1972, 0.4673, 0.7949], ["O", 0.4002, 0.2676, 0.8638], ["O", 0.9826, 0.9129, 0.9014], ["Ge", 0.9741, 0.5528, 0.4675], ["Ge", 0.6326, 0.8297, 0.6457], ["O", 0.8156, 0.5713, 0.7531], ["O", 0.4384, 0.5464, 0.5474], ["O", 0.1801, 0.3444, 0.7312], ["Ge", 0.2545, 0.178, 0.4357], ["Ge", 0.8409, 0.9548, 0.6655], ["O", 0.1369, 0.1636, 0.3503], ["Ge", 0.5168, 0.3129, 0.7984], ["O", 0.2701, 0.3152, 0.4301], ["O", 0.0854, 0.7343, 0.7314], ["Ge", 0.7642, 0.3863, 0.5308], ["O", 0.4335, 0.3804, 0.0497], ["O", 0.6461, 0.3772, 0.1068], ["O", 0.5779, 0.0558, 0.6148], ["O", 0.5599, 0.554, 0.0382], ["Si", 0.3598, 0.7362, 0.8595], ["Ge", 0.3443, 0.6157, 0.6295], ["O", 0.1106, 0.1083, 0.8895], ["O", 0.8597, 0.4827, 0.5084], ["O", 0.9198, 0.1595, 0.3348], ["O", 0.7235, 0.9062, 0.728], ["O", 0.0942, 0.1184, 0.1138], ["Ge", 0.9691, 0.4438, 0.2442], ["Ge", 0.0242, 0.0181, 0.8243], ["O", 0.7977, 0.0187, 0.5413], ["O", 0.2844, 0.4397, 0.909], ["O", 0.5085, 0.8505, 0.7111], ["O", 0.0268, 0.1884, 0.6862], ["O", 0.6806, 0.7025, 0.6435], ["Ge", 0.7481, 0.8568, 0.1005], ["O", 0.5843, 0.3968, 0.8929], ["Ge", 0.2447, 0.8271, 0.51], ["Ge", 0.5831, 0.6765, 0.9828], ["O", 0.406, 0.6708, 0.7502], ["Ge", 0.1109, 0.6765, 0.8621], ["O", 0.7666, 0.362, 0.6774], ["Ge", 0.1397, 0.3773, 0.4199], ["O", 0.0419, 0.3039, 0.9712], ["O", 0.044, 0.9976, 0.2765], ["O", 0.6675, 0.1715, 0.0102], ["O", 0.7815, 0.2684, 0.4593], ["Si", 0.997, 0.8442, 0.0145], ["O", 0.7056, 0.8962, 0.2366], ["O", 0.9217, 0.8453, 0.6394], ["Si", 0.9288, 0.3616, 0.0079], ["O", 0.4056, 0.0529, 0.7508], ["O", 0.3109, 0.9209, 0.5929], ["O", 0.6298, 0.871, 0.5054], ["O", 0.8561, 0.2741, 0.0656], ["O", 0.8867, 0.8263, 0.0868], ["O", 0.2411, 0.54, 0.6815], ["O", 0.0888, 0.5422, 0.8527], ["Ge", 0.0601, 0.315, 0.6556], ["O", 0.0963, 0.3836, 0.2781], ["O", 0.5765, 0.0239, 0.888], ["Ge", 0.3851, 0.922, 0.7191], ["O", 0.6314, 0.4324, 0.4979], ["O", 0.0352, 0.7286, 0.9722], ["O", 0.1086, 0.9877, 0.7075], ["Si", 0.5538, 0.4286, 0.0228], ["O", 0.0554, 0.3033, 0.5071], ["O", 0.7367, 0.9677, 0.0174], ["Si", 0.827, 0.2494, 0.3322], ["O", 0.1054, 0.8209, 0.5304]]}, "notes_on_the_results": {"known_limit": "Against 12 measured cases on GaN and SiC, ten of this method's conduction edges were within about 0.8 eV, as often high as low. MgO's was about 3 eV too low, and that of an oxide of Al and Ti 1.5 eV too high. So a change in the barrier for electrons between insulators was no better than predicting none. "}, "run_times": ["r²SCAN and HSE06 on the channel's crystal in our DFT code (4 atoms): 11 s on 16 vCPUs (Intel Xeon).", "melt, quench and vibrations of the glass with PET-MAD, 6 runs (111 atoms): 1,515 to 1,641 s each on 4 vCPUs (AMD EPYC).", "r²SCAN relaxation of the glass in our DFT code, 6 runs (111 atoms): 100 to 684 s each on 16 vCPUs (AMD EPYC).", "levels of the glass in our DFT code, once with HSE06 and twice with dielectric-dependent PBE0, 6 runs (111 atoms): 326 to 715 s each on 16 vCPUs (AMD EPYC, Intel Xeon).", "melt and quench of the insulator on the channel with PET-MAD, 10 runs (297 atoms): 781 to 1,289 s each on 16 vCPUs (AMD EPYC, Intel Xeon).", "r²SCAN relaxation of the stack in our DFT code, 10 runs (387 atoms): 376 to 726 s each on 16 vCPUs (AMD EPYC)."]}